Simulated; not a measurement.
{"formula": "FeSiO3", "space_group": "C2/c", "property": "relaxed structure and formation energy", "method": {"name": "r²SCAN+U (U = 2.5 eV on Fe)", "program": "dft", "known_error": "On oxides and halides with a U in our tests, it missed measured formation enthalpies by 0.03 eV per atom and volumes by 1% on average. Its competing phases and elements may have used any of our builds. Put on one zero, their energies agreed within 0.13 meV per atom in nine of ten, but about one magnetic run in fifty ended in another state."}, "notes": ["The hull is built from a list of measured and predicted phases of these elements, in the same method. Most of those were relaxed by a learned potential and then loosely by DFT, which in a few left the potential's cell as it was.", "The energies of the metals with a U, and of O₂, F₂ and Cl₂, each have a shift that is fitted to measured formation enthalpies.", "A label such as Fe1 counts that element's sites, in the structure's order.", "The measured crystal that matches it was made under high pressure, and may be only metastable at normal pressure.", "The formation energy is relative to Fe's fitted energy, diamond Si and O₂'s fitted energy.", "Its gap is called direct or indirect in the zone of the magnetic cell, which is twice as large as the crystal's primitive cell and folds its bands.", "In our tests on oxides, the gap in r²SCAN with a U missed measured ones by 0.5 eV on average, and was about as often too wide as too narrow.", "r²SCAN+U can choose the wrong magnetic order, or give one to a crystal that really has none."], "caution": "Some of these results are doubtful; see the notes after them.", "values": {"formation_energy_eV_per_atom": -2.475, "energy_above_hull_meV_per_atom": 3, "band_gap_eV": 2.6, "gap_is_direct": true, "least_direct_gap_eV": 2.6, "density_g_per_cm3": 3.93, "volume_Å3_per_atom": 11.16, "magnetic_order": "antiferromagnetic", "kind_of_order_is_decided_in_this_method": true, "net_moment_μB_per_formula_unit": 0.0, "dimensions_of_bonding": 3, "is_polar": false, "nearest_neighbours_Å": {"Si–O": 1.61, "Fe–O": 1.98}, "neighbours": {"Fe1": "6 O (2 at 2.12, 2 at 2.13 and 2 at 2.21 Å) [FeO₆ octahedron, angles 81 to 98°]", "Fe2": "4 O (2 at 1.98 and 2 at 2.11 Å) [FeO₄, with angles of 86, 89, 93 and 176°]", "Si": "4 O at 1.61 to 1.65 Å [SiO₄ tetrahedron, angles 106 to 116°]", "O1": "1 Si at 1.61 Å and 2 Fe at 1.98 and 2.13 Å", "O2": "1 Si at 1.62 Å and 3 Fe (1 at 2.11, 1 at 2.12 and 1 at 2.21 Å)", "O3": "2 Si at 1.64 and 1.65 Å (138° apart)"}, "shortest_distances_of_other_pairs_Å": {"Fe–Fe": 3.01, "Fe–Si": 3.06, "Si–Si": 3.07}, "lowest_mixture_of_other_formulas": [{"formula": "Fe2SiO4", "space_group": "Pnma", "share_of_atoms": 0.7, "formation_energy_eV_per_atom": -2.203, "structure_is_from": "the Materials Project"}, {"formula": "SiO2", "space_group": "P3_221", "share_of_atoms": 0.3, "formation_energy_eV_per_atom": -3.12, "structure_is_from": "the Materials Project"}], "energy_above_that_mixture_meV_per_atom": 3}, "measured": ["Measured at 1323 K: a = 9.928 Å, b = 9.179 Å, c = 5.338 Å and β = 110.20° (Sueno et al., American Mineralogist 69, 264, 1984; COD 9000917). That crystal was made under high pressure. That crystal was hot, and may have another form when cold. The relaxed one has no thermal expansion. The relaxed volume is 2.2% smaller. In the measured cell, the relaxed fractional coordinates put every atom within 0.21 Å of its measured place.", "Measured on FeSiO3 (orthoferrosilite, Pbca): density 3.99 g/cm³ (298 K).", "Measured on Fe2Si2O6 (ferrosilite, Pbca): density 4.014 g/cm³.", "Measured on Fe2Si2O6 (ferrosilite, orthorhombic, Pbca): density 3.96 g/cm³.", "Measured on FeSiO3 (ferrosilite, Pbca): formation enthalpy -1194.4 kJ/mol (298.15 K).", "Measured on Fe2Si2O6 (ferrosilite, Pbca): formation enthalpy -2388.2 kJ/mol (298 K).", "Measured on FeSiO3 (Pbca): volume 10.94 Å³/atom (diffraction).", "Measured on FeSiO3 (Pbca): volume 10.94 Å³/atom (297 K, diffraction)."], "structure": {"cell": {"a": 9.73, "b": 9.161, "c": 5.284, "beta": 108.61}, "sites": [["Fe", "4e", 0, 0.0966, 0.25], ["Fe", "4e", 0, 0.7451, 0.25], ["Si", "8f", 0.1994, 0.4145, 0.2381], ["O", "8f", 0.1206, 0.2615, 0.1305], ["O", "8f", 0.1246, 0.0865, 0.6598], ["O", "8f", 0.145, 0.4715, 0.4844]], "relaxed_in": "r²SCAN+U (U = 2.5 eV on Fe)", "before_relaxation": {"source": "a calculated one from the Materials Project", "space_group": "C2/c", "cell": {"a": 10.427, "b": 8.878, "c": 5.368, "beta": 112.04}, "sites": [["Fe", "4e", 0, 0.0799, 0.25], ["Fe", "4e", 0, 0.7942, 0.25], ["Si", "8f", 0.19, 0.4109, 0.2254], ["O", "8f", 0.1161, 0.2479, 0.1276], ["O", "8f", 0.139, 0.092, 0.6473], ["O", "8f", 0.141, 0.4797, 0.4588]]}}, "notes_on_the_results": {"notes": ["DFT reaches this structure both by itself and after a learned potential has taken the relaxation's first steps. No distortion of lower symmetry was looked for, except any that an order of spins or orbitals brings, so the crystal may be unstable against one.", "The crystal's relaxation moved far from the starting structure.", "Through its 6 O, Fe1 shares edges with 5 Fe, and corners with 6 Si. Through its 4 O, Fe2 shares edges with 3 Fe, and corners with 4 Si. Through its 4 O, Si shares corners with 5 Fe and 2 Si (Si–O–Si 138°).", "Another structure of this formula, one from the Materials Project in space group P2_1/c, lies 3 meV per atom below the crystal, which counts as a tie, and has nearly the same volume.", "Occupations of the d shells' natural orbitals, out of 1 for each spin, with U = 2.5 eV on Fe: Fe1, majority 1.00 × 3, 0.99 × 2 and minority 0.98, 0.09 × 2, 0.03 × 2; Fe2, majority 1.00 × 3, 0.99, 0.98 and minority 0.99, 0.13, 0.05 × 2, 0.04.", "The electrons with a U may settle in several states, and this is the lowest that a search found in this cell."]}, "run_times": {"relaxation_and_ground_state": ["The learned potential PET-OMat, first guess at the structure, which DFT may not use (20 atoms): 12 s on 4 vCPUs (AMD EPYC).", "r²SCAN+U single point, 2 runs (20 atoms, 45 k-points, spin-polarised): 84 s to 3.0 min each on 4 vCPUs.", "r²SCAN+U search for the lowest filling of the orbitals, 4 runs (spin-polarised, light settings): from 31 s (40 atoms, 6 k-points) to 3.0 min (20 atoms, 12 k-points) on 4 vCPUs, summing to 5.7 min.", "r²SCAN+U single point, 18 runs: from 11 s (20 atoms, 45 k-points, light settings) to 71 s (20 atoms, 45 k-points, spin-polarised) on 4 vCPUs, summing to 7.8 min.", "r²SCAN+U single point, 23 runs (spin-polarised): from 11 s (40 atoms, 24 k-points, light settings) to 44 s (40 atoms, 84 k-points) on 16 vCPUs, summing to 6.5 min.", "r²SCAN+U relaxation, 4 runs (20 atoms, spin-polarised): from 9 s (32 k-points, 2 steps) to 32 s (30 k-points, 7 steps) on 16 vCPUs, summing to 79 s.", "r²SCAN+U single point with band energies, 2 runs (40 atoms, 84 k-points, spin-polarised): 28 s (bands at 11 k-points) and 89 s (bands at 67 k-points) on 16 vCPUs.", "Together these used 3.8 vCPU-hours."]}}